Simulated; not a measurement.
{"formula": "Zn2Te2O7", "space_group": "P1", "property": "orbital make-up of the electronic states", "method": {"name": "r²SCAN, with Löwdin's projections of the states", "program": "our DFT code", "known_error": "In our tests on 61 crystals, our DFT code and VASP agreed within 0.05 eV on a centre and 1 point on a share nine times in ten, but another choice of orbitals often changes a share by 10 to 60% of itself, and typically moves a centre by 0.1 eV, or by 0.3 for an early metal's d and 0.7 for a metal's p."}, "notes": ["Our DFT code projects the states on free atoms' orbitals, made orthogonal by Löwdin's method, and our own script averages over energy, so counts and shares are approximate.", "A shell's centre is the mean energy of the middle 80% of its filled states, over all its element's atoms, and its marks are the means around their 10% and 90% points. Its count includes its share of the bonds, so a formally empty shell has one too.", "What a shell has below the lowest energy that is counted, as in the 2s bands of N, O and F, is left out, so its count can be short.", "In our tests against measurement (in arXiv:1505.05245 and arXiv:2007.11150), r²SCAN put the d states of Zn and Cd 1.6 to 3.2 eV too high.", "Energies are from the valence-band top, and states are counted down to −12 eV, or −17 for Zn 3d and Te 5s. A shell may have gaps between its marks, so its centre is a mean and needn't be a level. Weight in a distant band can pull a mark far out, and the centre too.", "The shares of the highest filled and the lowest empty state are means over any states that are degenerate with them. Those within 0.3 eV can differ, since a flatter band nearby can outweigh that state.", "The rest of the states lies in shells that aren't named, such as most elements' outer s, or in no orbital, as between the atoms. Most metals' empty p shells aren't projected on, so their neighbours' counts and shares take in part of that weight.", "These states are calculated without spin–orbit coupling, which would split Te 5p.", "The remaining notes are on the crystal's structure and ground state.", "The gap of an oxide of Zn, Cd, In or tetravalent Sn in r²SCAN is often half the real one."], "structure": {"cell": {"a": 5.265, "b": 5.354, "c": 10.575, "alpha": 97.47, "beta": 90.92, "gamma": 93.47}, "sites": [["Zn", "1a", 0, 0, 0], ["Zn", "1a", 0.1042, 0.6268, 0.2624], ["Zn", "1a", 0.4965, 0.0286, 0.7949], ["Zn", "1a", 0.6152, 0.7239, 0.4783], ["Te", "1a", 0.194, 0.0957, 0.514], ["Te", "1a", 0.4019, 0.5307, 0.0059], ["Te", "1a", 0.6158, 0.22, 0.2589], ["Te", "1a", 0.9386, 0.5652, 0.7526], ["O", "1a", 0.1096, 0.2694, 0.679], ["O", "1a", 0.1253, 0.7158, 0.0823], ["O", "1a", 0.2549, 0.6762, 0.8399], ["O", "1a", 0.273, 0.2083, 0.9313], ["O", "1a", 0.3136, 0.8567, 0.3794], ["O", "1a", 0.3415, 0.3788, 0.1802], ["O", "1a", 0.3695, 0.3622, 0.4509], ["O", "1a", 0.4174, 0.9348, 0.6151], ["O", "1a", 0.7026, 0.3593, 0.8222], ["O", "1a", 0.7766, 0.5379, 0.3232], ["O", "1a", 0.7936, 0.8501, 0.8486], ["O", "1a", 0.7872, 0.2118, 0.1036], ["O", "1a", 0.866, 0.0558, 0.4468], ["O", "1a", 0.8978, 0.6748, 0.5978]], "relaxed_in": "r²SCAN", "starting_structure": "a calculated one from the Alexandria database"}, "values": {"filled_shells": {"Zn 3d": {"electrons_per_atom": 9.9, "centre_eV": -4.32, "lower_mark_eV": -5.6, "upper_mark_eV": -2.2}, "Te 5s": {"electrons_per_atom": 1.1, "centre_eV": -8.84, "lower_mark_eV": -10.9, "upper_mark_eV": -1.6}, "Te 5p": {"electrons_per_atom": 1.6, "centre_eV": -4.88, "lower_mark_eV": -6.9, "upper_mark_eV": -1.8}, "O 2p": {"electrons_per_atom": 5.1, "centre_eV": -2.89, "lower_mark_eV": -6.5, "upper_mark_eV": -0.8}}, "shares_within_0.3_eV_of_the_valence_band_top_percent": {"O 2p": 74, "Te 5s": 10, "Te 5p": 8, "Zn 3d": 6, "the rest": 3}, "shares_within_0.3_eV_of_the_conduction_band_bottom_percent": {"O 2p": 40, "Te 5s": 26, "Te 5p": 9, "Zn 3d": 1, "the rest": 23}, "shares_of_the_highest_filled_state_percent": {"O 2p": 74, "Te 5s": 10, "Te 5p": 7, "Zn 3d": 6, "the rest": 2}, "shares_of_the_lowest_empty_state_percent": {"O 2p": 37, "Te 5s": 25, "Te 5p": 11, "Zn 3d": 1, "the rest": 26}}, "ground_state": {"method": "r²SCAN", "program": "our DFT code", "energy_above_hull_meV_per_atom": 85, "magnetic_order": "none"}, "run_times": {"this_property": ["Our DFT code, r²SCAN single point with density of states (22 atoms, 75 k-points, 726-point k-mesh for the density of states): 2.3 min on 16 vCPUs (AMD EPYC)."]}}